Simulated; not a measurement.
{"formula": "PbSe", "space_group": "Fm-3m", "property": "the electronic and static permittivities, Born charges and optical vibrations at Γ", "method": {"name": "the dielectric response, starting from the crystal as relaxed in r²SCAN+D4", "program": "our DFT code", "run_in": "r²SCAN+D4", "as_run": ["Our DFT code calculated the response to a field by perturbation theory in r²SCAN, and the vibrations at Γ from displacements in r²SCAN+D4, for the relaxed crystal."], "by_quantity": ["birefringence: r²SCAN, of the electrons alone, at long wavelengths; in size", "electronic permittivity: r²SCAN", "refractive index: r²SCAN, of the electrons alone, at long wavelengths"], "in_general": "Perturbation theory gives the electronic permittivity and, except in most magnets, the Born charges. Where it can't take the ground state's functional, another stands in. Harmonic vibrations give the ions' part. Against measurements, r²SCAN's electronic permittivity was typically 5% off (HSE06's 2%), at worst 31% high or 66% low, and the top frequency 3%. Across 120 crystals, r²SCAN's static permittivity was typically 4% off below 20, and 21% above. Our DFT code gives the electrons' response and force constants. A repeat uses VASP. Our own scripts take slopes where runs give only forces or Berry phases, impose symmetry and sum rules, find the modes, and apply Gonze and Lee's formulas."}, "notes": ["Our DFT code calculated the response to a field by perturbation theory in r²SCAN, and the vibrations at Γ from displacements in r²SCAN+D4, for the relaxed crystal."], "caution": "Some of these results are doubtful; see the notes after them.", "values": {"electronic_permittivity": "17.42 (in r²SCAN)", "static_permittivity": 258.7, "refractive_index": "4.173 (in r²SCAN)", "birefringence": "0 (in r²SCAN)", "lowest_optical_vibration_at_Γ_in_cm⁻¹": 38, "highest_vibration_at_Γ_without_the_longitudinal_shift_in_cm⁻¹": 38, "highest_vibration_at_Γ_with_the_longitudinal_shift_in_cm⁻¹": 146}, "structure": {"cell": {"a": 6.152}, "sites": [["Pb", "4a", 0, 0, 0], ["Se", "4b", 0.5, 0.5, 0.5]], "relaxed_in": "r²SCAN+D4", "starting_structure": "a measured one from the Crystallography Open Database"}, "notes_on_the_results": {"notes": ["Electronic permittivity ε∞, with the ions held: 17.42. Well below the gap and above the vibrations, the mean gives a refractive index of 4.173. In r²SCAN, whose gaps are usually too narrow, the least direct gap is only 0.62 eV, and spin–orbit coupling is left out, so the index and the figures that follow from it may be far off.", "Born charges in e, as means over directions: Pb +4.85, Se −4.85.", "Static permittivity, with the ions free and the cell held: 259. The ions' part comes from the vibration at 38 cm⁻¹, whose kinetic energy is 72% Se and 28% Pb.", "Optical vibrations at Γ, without the longitudinal shift, in cm⁻¹: 38* (×3). Those marked * are infrared-active. With the field that a long polar wave brings, the highest frequency in any direction is 146 cm⁻¹."], "on_the_method": {"caveats": ["In r²SCAN, whose gaps are usually too narrow, the least direct gap is only 0.62 eV, and spin–orbit coupling is left out, so the index and the figures that follow from it may be far off."]}}, "run_times": {"this_calculation": ["Our DFT code, r²SCAN+D4 finite-difference Γ-point phonons with their ground state (2 atoms, 9×9×9 k-mesh): 9 s on 4 vCPUs (Intel Xeon).", "Our DFT code, r²SCAN+D4 finite-difference Γ-point phonons with their ground state (2 atoms, 14×14×14 k-mesh): 39 s on 16 vCPUs (Intel Xeon).", "Our DFT code, r²SCAN DFPT permittivity and Born charges with their ground state (2 atoms, 9×9×9 k-mesh, 12×12×12 k-mesh for the field's response in a reduced basis): 52 s on 4 vCPUs (Intel Xeon).", "Together these used 14 vCPU-minutes."]}}